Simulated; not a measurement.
{"formula": "Cs2LiAlCl6", "space_group": "P-3m1", "property": "effective masses", "method": {"name": "r²SCAN+rVV10 without spin–orbit coupling or phonons, as the bare bands' conductivity masses, averaged over each edge's carriers at 300 K", "program": "The DFT code and BoltzTraP2 26.3.1", "known_error": "In our tests against HSE06 with spin–orbit coupling, r²SCAN's mean masses were 8% off for the electrons of 12 semiconductors and 13% off for the holes of nine, which were mostly too light."}, "notes": ["A carrier's mass is the harmonic mean over directions.", "The distance to the next band is the least at one k-point, among the states within 0.1 eV of the edge.", "A density-of-states mass gives the effective density of states at 300 K, and can lie under the conductivity mass where a band isn't parabolic.", "The remaining notes are on the crystal's structure and ground state.", "The gap of a halide in r²SCAN+rVV10 is typically 25 to 35% too narrow, by our tests."], "values": {"electron_mass_mₑ": 0.67, "electron_masses_by_direction_mₑ": {"in the ab plane": 0.57, "along c": 1.1}, "electron_density_of_states_mass_mₑ": 0.66, "effective_density_of_conduction_states_at_300_K_per_cm3": 1.3e+19, "conduction_bottom_at": "Γ", "distance_to_the_next_conduction_band_eV": 1.58, "hole_mass_mₑ": 2.6, "hole_masses_by_direction_mₑ": {"in the ab plane": 2.5, "along c": 3.0}, "hole_density_of_states_mass_mₑ": 2.3, "effective_density_of_valence_states_at_300_K_per_cm3": 8.8e+19, "valence_top_at": "Γ", "distance_to_the_next_valence_band_eV": 0.07}, "structure": {"cell": {"a": 7.105, "c": 5.97}, "sites": [["Cs", "2d", "1/3", "2/3", 0.2391], ["Li", "1a", 0, 0, 0], ["Al", "1b", 0, 0, 0.5], ["Cl", "6i", 0.1542, 0.8458, 0.7286]], "relaxed_in": "r²SCAN+rVV10", "starting_structure": "a calculated one, made by putting other elements into a structure from the Materials Project or the Crystallography Open Database and relaxing it with the learned potential PET-OMat"}, "ground_state": {"method": "r²SCAN+rVV10", "program": "dft", "energy_above_hull_meV_per_atom": 0, "magnetic_order": "none"}, "run_times": {"this_property": ["r²SCAN+rVV10 single point with band energies (10 atoms, 48 k-points, bands at 31 k-points): 12 s on 4 vCPUs (Intel Xeon).", "r²SCAN+rVV10 single point with band energies, 4 runs (10 atoms, 48 k-points): from 5 s (bands at 132 k-points) to 11 s (bands at 320 k-points) on 16 vCPUs, summing to 37 s.", "BoltzTraP2, band interpolation and Boltzmann transport (10 atoms, 7 bands, 201 irreducible k-points): 5 s on 4 vCPUs (Intel Xeon).", "Together these used 11 vCPU-minutes."]}}